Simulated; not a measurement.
{"title": "The residual resistivity of Mo (bcc) with Ru on sites of Mo, 6.0 for each 100 of all its sites", "composition, at.%": {"Mo": 94.0, "Ru": 6.0}, "the perfect crystal": "Mo (bcc), Im-3m (229)", "series": ["The residual resistivity of Mo (bcc) with Ru on sites of Mo", "The residual resistivity of Mo (bcc) with defects, about 6 for each 100 of all the crystal's sites", "The residual resistivity of metals with Ru on sites of the host, about 6 for each 100 of all the crystal's sites"], "method": "The Kubo–Greenwood formula, summed by our own script on the levels and velocities of plane-wave PAW DFT in VASP 6.6.1, in r²SCAN, PBEsol and LDA, all on structures that PBEsol relaxed at 400 eV on 2×2×2 k-points. Each method has one self-consistent run on each cell, on 8 other inequivalent k-points, at 400 eV, with a Gaussian smearing of 0.1 eV and the PBE PAW datasets Mo and Ru. The runs have no spin, and no moments were tried. A periodic cell conducts perfectly by itself, so each one's conductivity, as a mean over directions, was summed with an added scattering rate η of 0.1 to 0.5 eV (a Lorentzian's half width), and fitted to 1/(ρ + aη) + cη. The result is the cells' mean ρ, and the extrapolation is our own. The atoms are at rest, so it leaves out phonons, as well as grain boundaries, surfaces, spin–orbit coupling and localisation beyond the cell.", "structures found by": "Three supercells of different shapes each had 200 Mo sites. In each, 12 random Mo atoms were replaced by Ru. Each cell was shaken and relaxed on the learned potential PET-MAD, and PBEsol then relaxed its atoms and its cell. The disorder is frozen in, and wasn't annealed. We didn't calculate whether the crystal would hold so much, or would hold it in this form, so a real film may instead have other defects, clusters or a second phase.", "our tests": "We compared about 680 of our results with about 3 defects for each 100 sites, in PBEsol, with the dilute limit by another method and program, which they needn't match exactly. In hosts with ample carriers, about 530 defects with no spin gave a median of 0.99 times that limit, with four fifths between 0.78 and 1.22 times, and all between 0.3 and 2.5. Another 70 weak scatterers, whose limit is under 5 µΩ·cm, gave 0.8 to 2.3 times, and 34 that were run with spin 0.2 to 1.9. In semimetals and other hosts with few carriers, 46 gave 0.1 to 3.3 times. That leaves out the cases that we call unresolved and ten whose guests lay in another place, and no larger amount was compared. The functionals share these errors, so their spread is no bound on them.", "lab check": "This method narrowly passed its lab check on crystals. r²SCAN (or PBEsol, for three with moments) was off by a factor of 1.32 on average, where our limit for passing is 1.35, against the measured residual resistivities of 21 crystals with 2 to 26% of vacancies or solutes. It gave 0.6 to 1.3 times the measured value, but 3.5 times for one nitride whose perfect crystal is unstable. It put in the right order all ten pairs that differ only in amount, and whose measured values differ by over 20%. None had interstitials or exchanged atoms, and none was of NiAl, TiN, Ru, Mo, Rh or Ir.", "results": {"r²SCAN": {"the residual resistivity, in µΩ·cm": 14.1, "the same from each cell alone, µΩ·cm": [14.8, 14.3, 13.0], "the same from η of 0.2 to 0.6 eV, µΩ·cm": 14.9, "the same for the perfect crystal, which should give zero, µΩ·cm": 0.1, "states at the Fermi level, per eV and atom": 0.7, "the perfect crystal's states there": 0.52}, "PBEsol": {"the residual resistivity, in µΩ·cm": 13.9, "the same from each cell alone, µΩ·cm": [14.3, 13.7, 13.6], "the same from η of 0.2 to 0.6 eV, µΩ·cm": 14.6, "the same for the perfect crystal, which should give zero, µΩ·cm": 0.1, "states at the Fermi level, per eV and atom": 0.77, "the perfect crystal's states there": 0.57}, "LDA": {"the residual resistivity, in µΩ·cm": 13.9, "the same from each cell alone, µΩ·cm": [14.4, 13.5, 13.7], "the same from η of 0.2 to 0.6 eV, µΩ·cm": 14.6, "the same for the perfect crystal, which should give zero, µΩ·cm": 0.1, "states at the Fermi level, per eV and atom": 0.77, "the perfect crystal's states there": 0.57}}, "the methods' range, as % of their mean": 1, "the resistivity over the number of defects for each 100 of all the sites, µΩ·cm": {"r²SCAN": 2.4, "PBEsol": 2.3, "LDA": 2.3}, "each element's rough share of the states at the Fermi level within the atoms' spheres, in r²SCAN, %": {"Mo": 87, "Ru": 13}, "the relaxed cells, in PBEsol": {"density, g/cm³": 10.6, "the perfect crystal's density, g/cm³": 10.5, "swelling over the perfect crystal with as many sites, % by volume (unsure by 0.5 points or more)": -0.7, "the largest principal strain of any cell against the perfect crystal, at equal volumes, % (unsure by up to 2 points)": 0.1, "rms move of the atoms from their sites, Å": 0.03, "shortest and typical distance from an atom of the first element to the nearest of the second, Å": {"Ru–Ru": [2.83, 3.13], "Ru–Mo": [2.6, 2.67], "Mo–Mo": [2.61, 2.68]}}, "the first cell": {"vectors, Å": [[-3.128, -6.237, -12.461], [3.121, -12.452, 6.221], [-14.02, -1.555, 4.656]], "atoms, Å": [["Mo", -9.35, -18.69, -3.14], ["Mo", -7.77, -17.13, -4.68], ["Mo", -6.24, -15.57, -6.25], ["Mo", -6.24, -18.7, -3.12], ["Mo", -3.11, -15.56, -6.29], ["Mo", -1.56, -14.0, -7.77], ["Mo", -1.6, -17.14, -4.68], ["Mo", -14.03, -14.02, -4.69], ["Mo", -12.47, -12.49, -6.25], ["Mo", -14.03, -17.13, -1.58], ["Mo", -12.47, -15.58, -3.14], ["Mo", -10.9, -14.02, -4.69], ["Mo", -9.36, -12.46, -6.24], ["Mo", -7.81, -10.94, -7.81], ["Mo", -6.25, -9.35, -9.35], ["Mo", -4.69, -7.83, -10.92], ["Mo", -12.48, -18.69, -0.04], ["Mo", -10.91, -17.14, -1.57], ["Mo", -9.35, -15.57, -3.12], ["Mo", -7.79, -14.02, -4.72], ["Mo", -6.23, -12.45, -6.23], ["Mo", -4.68, -10.91, -7.85], ["Mo", -3.12, -9.36, -9.35], ["Mo", -7.79, -17.13, -1.54], ["Mo", -6.25, -15.56, -3.12], ["Mo", -4.68, -14.05, -4.68], ["Mo", -3.13, -12.46, -6.24], ["Mo", -1.57, -10.9, -7.8], ["Mo", -4.68, -17.13, -1.61], ["Mo", -3.13, -15.58, -3.14], ["Mo", -1.57, -14.02, -4.65], ["Mo", 0.03, -15.58, -3.13], ["Mo", -15.6, -9.33, -6.24], ["Mo", -14.04, -7.83, -7.8], ["Mo", -14.03, -10.91, -4.72], ["Mo", -12.46, -9.34, -6.24], ["Mo", -10.93, -7.8, -7.79], ["Mo", -14.03, -14.01, -1.56], ["Mo", -12.47, -12.47, -3.14], ["Mo", -10.92, -10.89, -4.68], ["Mo", -9.35, -9.35, -6.23], ["Mo", -7.8, -7.8, -7.8], ["Mo", -6.23, -6.25, -9.34], ["Mo", -12.47, -15.57, -0.02], ["Mo", -10.92, -14.01, -1.58], ["Mo", -9.35, -12.46, -3.13], ["Mo", -7.8, -10.91, -4.69], ["Mo", -6.24, -9.35, -6.24], ["Mo", -4.68, -7.78, -7.8], ["Mo", -3.13, -6.23, -9.35], ["Mo", -10.87, -17.13, 1.54], ["Mo", -9.36, -15.55, -0.02], ["Mo", -7.79, -14.01, -1.58], ["Mo", -6.23, -12.47, -3.13], ["Mo", -4.68, -10.91, -4.7], ["Mo", -3.12, -9.35, -6.24], ["Mo", -15.58, -9.34, -3.13], ["Mo", -6.22, -15.56, -0.03], ["Mo", -4.64, -14.01, -1.58], ["Mo", -3.13, -12.44, -3.14], ["Mo", -1.56, -10.91, -4.67], ["Mo", -3.13, -15.58, 0.0], ["Mo", 0.01, -12.44, -3.09], ["Mo", 0.01, -15.54, 0.0], ["Mo", -14.03, -7.79, -4.69], ["Mo", -12.49, -6.24, -6.25], ["Mo", -14.03, -10.9, -1.58], ["Mo", -12.47, -9.35, -3.14], ["Mo", -10.91, -7.75, -4.68], ["Mo", -9.34, -6.24, -6.24], ["Mo", -12.46, -12.45, -0.02], ["Mo", -10.91, -10.91, -1.57], ["Mo", -9.35, -9.34, -3.1], ["Mo", -7.8, -7.79, -4.68], ["Mo", -6.24, -6.23, -6.24], ["Mo", -4.69, -4.64, -7.8], ["Mo", -12.51, -15.57, 3.08], ["Mo", -10.91, -14.01, 1.54], ["Mo", -9.34, -12.41, 0.0], ["Mo", -7.78, -10.91, -1.58], ["Mo", -6.23, -9.35, -3.13], ["Mo", -4.68, -7.79, -4.68], ["Mo", -3.13, -6.22, -6.23], ["Mo", -9.38, -15.55, 3.11], ["Mo", -7.79, -14.05, 1.54], ["Mo", -6.22, -12.46, -0.01], ["Mo", -4.67, -10.9, -1.57], ["Mo", -3.12, -9.34, -3.12], ["Mo", -1.55, -7.79, -4.67], ["Mo", -6.22, -15.57, 3.1], ["Mo", -4.67, -14.01, 1.54], ["Mo", -3.09, -12.46, -0.01], ["Mo", -1.56, -10.92, -1.57], ["Mo", 0.0, -9.34, -3.1], ["Mo", -1.57, -14.01, 1.5], ["Mo", 1.57, -14.03, 1.57], ["Mo", -15.59, -6.22, -3.12], ["Mo", -14.04, -7.79, -1.57], ["Mo", -12.48, -6.24, -3.12], ["Mo", -12.43, -9.33, -0.02], ["Mo", -10.94, -7.78, -1.6], ["Mo", -9.34, -6.25, -3.07], ["Mo", -7.83, -4.68, -4.68], ["Mo", -12.45, -12.44, 3.08], ["Mo", -10.91, -10.9, 1.55], ["Mo", -7.76, -7.79, -1.59], ["Mo", -6.23, -6.22, -3.13], ["Mo", -4.69, -4.67, -4.67], ["Mo", -10.94, -14.02, 4.64], ["Mo", -9.34, -12.45, 3.13], ["Mo", -7.79, -10.92, 1.54], ["Mo", -6.26, -9.34, -0.01], ["Mo", -4.67, -7.79, -1.56], ["Mo", -3.12, -6.23, -3.13], ["Mo", -1.55, -4.68, -4.62], ["Mo", -9.34, -15.54, 6.21], ["Mo", -7.79, -14.02, 4.64], ["Mo", -6.23, -12.46, 3.1], ["Mo", -4.68, -10.89, 1.55], ["Mo", -3.12, -9.35, -0.01], ["Mo", -1.56, -7.76, -1.55], ["Mo", -4.68, -14.0, 4.65], ["Mo", -3.11, -12.45, 3.1], ["Mo", -1.58, -10.89, 1.56], ["Mo", 0.0, -9.38, 0.03], ["Mo", -1.56, -14.0, 4.64], ["Mo", 0.0, -12.41, 3.08], ["Mo", -12.38, -12.45, 6.21], ["Mo", -14.03, -4.67, -1.57], ["Mo", -14.02, -7.79, 1.53], ["Mo", -12.43, -6.22, -0.01], ["Mo", -10.92, -4.66, -1.6], ["Mo", -12.47, -9.35, 3.1], ["Mo", -10.94, -7.78, 1.57], ["Mo", -7.78, -4.66, -1.58], ["Mo", -6.23, -3.12, -3.12], ["Mo", -10.92, -10.87, 4.64], ["Mo", -9.35, -9.34, 3.07], ["Mo", -7.76, -7.79, 1.57], ["Mo", -6.27, -6.23, -0.01], ["Mo", -4.64, -4.67, -1.56], ["Mo", -3.12, -3.09, -3.13], ["Mo", -10.93, -14.02, 7.77], ["Mo", -7.78, -10.88, 4.64], ["Mo", -6.22, -9.35, 3.09], ["Mo", -4.68, -7.79, 1.59], ["Mo", -3.16, -6.25, -0.01], ["Mo", -7.78, -14.02, 7.78], ["Mo", -6.26, -12.47, 6.21], ["Mo", -4.67, -10.86, 4.66], ["Mo", -3.06, -9.35, 3.09], ["Mo", -1.57, -7.73, 1.53], ["Mo", 0.04, -6.27, 0.0], ["Mo", -3.14, -12.47, 6.2], ["Mo", -1.57, -10.91, 4.71], ["Mo", 0.02, -12.45, 6.19], ["Mo", 1.57, -10.92, 4.67], ["Mo", -14.01, -4.67, 1.54], ["Mo", -12.52, -6.24, 3.1], ["Mo", -10.92, -4.67, 1.58], ["Mo", -9.35, -3.17, -0.01], ["Mo", -12.45, -9.34, 6.2], ["Mo", -10.88, -7.74, 4.65], ["Mo", -9.34, -6.25, 3.05], ["Mo", -7.78, -4.66, 1.55], ["Mo", -6.24, -3.12, 0.0], ["Mo", -10.94, -10.87, 7.79], ["Mo", -9.35, -9.38, 6.2], ["Mo", -7.76, -7.78, 4.66], ["Mo", -6.24, -6.21, 3.09], ["Mo", -4.64, -4.66, 1.54], ["Mo", -3.13, -3.09, 0.0], ["Mo", -1.56, -1.6, -1.55], ["Mo", -9.34, -12.45, 9.29], ["Mo", -7.78, -10.89, 7.78], ["Mo", -6.25, -9.36, 6.23], ["Mo", -3.1, -6.23, 3.11], ["Mo", 0.08, -3.08, -0.01], ["Mo", -1.6, -7.77, 4.67], ["Mo", 0.01, -6.28, 3.12], ["Mo", -12.47, -3.09, 3.08], ["Mo", -12.51, -6.24, 6.22], ["Mo", -9.33, -3.11, 3.1], ["Mo", -7.79, -1.55, 1.54], ["Mo", -7.82, -4.68, 4.66], ["Mo", -6.23, -3.11, 3.11], ["Mo", -4.68, -1.52, 1.55], ["Mo", -17.14, -7.79, -7.8], ["Ru", -4.69, -17.15, -4.7], ["Ru", -7.79, -17.13, 1.55], ["Ru", -1.58, -14.04, -1.6], ["Ru", 0.04, -12.41, 0.05], ["Ru", -9.35, -9.24, -0.02], ["Ru", -9.35, -6.31, -0.01], ["Ru", -9.34, -12.46, 6.21], ["Ru", -1.56, -4.67, -1.46], ["Ru", 0.0, -9.35, 3.09], ["Ru", -4.69, -7.79, 4.65], ["Ru", -1.55, -4.66, 1.45], ["Ru", -10.9, -4.68, 4.65]]}, "run_times": ["relaxations with the learned potential PET-MAD, and not DFT, 4 runs (200 atoms): 15 to 64 s each on 4 vCPUs (AMD EPYC, Intel Xeon).", "PBEsol relaxation, in VASP, 8 runs (200 atoms): 509 to 3,501 s each on 32 vCPUs (AMD EPYC, Intel Xeon).", "r²SCAN single point with optical matrix elements, in VASP, 6 runs (200 atoms): 2,181 to 3,589 s each on 32 vCPUs (AMD EPYC, Intel Xeon).", "PBEsol single point with optical matrix elements, in VASP, 6 runs (200 atoms): 1,168 to 3,761 s each on 32 vCPUs (AMD EPYC, Intel Xeon).", "LDA single point with optical matrix elements, in VASP, 6 runs (200 atoms): 1,130 to 4,275 s each on 32 vCPUs (AMD EPYC)."]}